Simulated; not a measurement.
{"formula": "Sr2RuIrIn4", "space_group": "Amm2", "property": "Bader charges", "method": {"name": "r²SCAN, with Bader's analysis of the density", "program": "our DFT code", "known_error": "In our tests on over 100 crystals, our DFT code's and VASP's mean charges of an element differed by 0.01 e in the median, and by about 0.3 e at most, in perchlorates, where our DFT code's match a calculation with all the electrons."}, "notes": ["Sites are numbered by element in the order of the structure's list, and are given only where an element's atoms differ by 0.05 e or more.", "A Bader charge is not an oxidation state: in a salt it's usually smaller, and in an alloy it also counts how the atoms share the space.", "Our own script averages the atoms' charges, and gives any maximum of the density on a bond between two like atoms of a non-metal or metalloid to those atoms.", "Electrons between the atoms, as in an electride, count as an atom's unless the density has a maximum there.", "The values leave out spin–orbit coupling."], "values": {"mean_charges_e": {"Sr": 1.35, "Ru": -1.11, "Ir": -1.52, "In": -0.02}, "charges_of_unlike_sites_e": {"In1": -0.06, "In2": 0.03}, "mean_basin_volumes_Å3": {"Sr": 19.6, "Ru": 25.0, "Ir": 27.9, "In": 25.6}}, "structure": {"cell": {"a": 8.019, "b": 4.326, "c": 11.221}, "sites": [["Sr", "2a", 0, 0, 0], ["Sr", "2b", 0.5, 0, 0.1167], ["Ru", "2a", 0, 0, 0.2754], ["Ir", "2b", 0.5, 0, 0.8394], ["In", "4c", 0.1954, 0, 0.7137], ["In", "4c", 0.3024, 0, 0.3995]], "relaxed_in": "r²SCAN", "starting_structure": "a calculated one from the Open Quantum Materials Database"}, "ground_state": {"method": "r²SCAN", "program": "our DFT code", "energy_above_hull_meV_per_atom": 105, "magnetic_order": "none"}, "run_times": {"this_property": ["Our DFT code, r²SCAN single point with Bader charges (8 atoms, 432 k-points): 49 s on 4 vCPUs (Intel Xeon)."]}}